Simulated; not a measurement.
{"formula": "Cs2TeCl4F2", "space_group": "I4/mmm", "property": "spin–orbit splittings at the band edges", "method": {"name": "r²SCAN with spin–orbit coupling", "program": "dft", "known_error": "In our tests on 11 semiconductors with no atom heavier than tellurium, r²SCAN's split-off energies were typically 5% under the measured ones (in Carrier and Wei, arXiv:cond-mat/0403409), while its gaps are usually too narrow, and its spin splittings have had only one test against measurement (Sakano et al., arXiv:1205.3005)."}, "notes": ["The bands, and so the gap, were made self-consistent with spin–orbit coupling, with no atom moved.", "The crystal has an inversion, which with time reversal keeps every level twofold, so no band's spins are split.", "Coordinates of k are in the reciprocal axes of the conventional cell.", "The remaining notes are on the crystal's structure and ground state.", "The gap of a halide in r²SCAN+rVV10 is typically 25 to 35% too narrow, by our tests.", "With spin–orbit coupling a gap in r²SCAN+rVV10 is usually too narrow, so it needn't be nearer the real one than the gap without."], "values": {"r²SCAN_gap_without_the_coupling_eV": 2.87, "r²SCAN_gap_with_the_coupling_eV": 2.75, "valence_top_at": "zone-boundary point k = (0.5, 0.5, 0.5)", "conduction_bottom_at": "zone-boundary point k = (0.5, 0, 0.5)", "valence_spin_splitting_meV": 0, "valence_spin_splitting_coefficient_α_eV_Å": 0, "conduction_spin_splitting_meV": 0, "conduction_spin_splitting_coefficient_α_eV_Å": 0}, "structure": {"cell": {"a": 7.182, "c": 10.09}, "sites": [["Cs", "4d", 0, 0.5, 0.25], ["Te", "2a", 0, 0, 0], ["Cl", "8h", 0.2529, 0.2529, 0], ["F", "4e", 0, 0, 0.2032]], "relaxed_in": "r²SCAN+rVV10", "starting_structure": "a calculated one, made by putting other elements into a structure from the Materials Project or the Crystallography Open Database and relaxing it with the learned potential PET-OMat"}, "ground_state": {"method": "r²SCAN+rVV10", "program": "dft", "energy_above_hull_meV_per_atom": 66, "magnetic_order": "none"}, "notes_on_the_results": {"notes": ["Without the coupling, neither edge is a threefold level that lies clear of the other bands, so no split-off energy is given."]}, "run_times": {"this_property": ["r²SCAN single point, 2 runs (9 atoms): 9 s (75 k-points) and 14 s (144 k-points) on 4 vCPUs (Intel Xeon).", "r²SCAN single point with band energies, 2 runs (9 atoms, 75 k-points): 14 s (bands at 28 k-points) and 19 s (bands at 38 k-points) on 4 vCPUs (Intel Xeon).", "r²SCAN+SOC single point with band energies (9 atoms, 75 k-points, with a search for the band edges over many further k-points): 24 s on 16 vCPUs (Intel Xeon).", "Together these used 10 vCPU-minutes."]}}